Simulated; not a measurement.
{"material": "amorphous SiO₂/largely crystalline HfO₂ with an oxide layer of 75% Mo and 25% La", "family": "dipole layers between amorphous silica and largely crystalline hafnia", "design": {"dopant": "Mo", "codopant": "La", "share": 25}, "added_cations_1e14_per_cm2": {"La": 1.81, "Mo": 5.44}, "method": "Learned potentials made this structure. NEP89 quenched the two films, and PET-MAD relaxed them, and then, with every mass set to 25 u, melted the middle of the stack at 5000 K, held it at 3200 K for 4.5 ps, cooled it to 1400 K in 9 ps and then to 100 K, and relaxed it. r²SCAN at 500 eV (PAW, Γ point, dipole correction) then relaxed it for up to 12 steps, towards 0.12 eV/Å. Atoms tagged 0 stayed where the potentials put them, and those tagged 2 moved as one body. The undoped stacks' and crystalline oxides' values were calculated beforehand in the DFT code, with the same PAW files. A threshold shift is the vacuum step of a blank, which is the same stack with a layer of HfO₂, less this stack's.", "check_against_measurements": "This method missed its check: for six elements, differences between mean shifts were 0.32 V off, where 0.25 was allowed and predicting no change gives 0.44. That supports a large change's direction, and not its size. The other quantities are unchecked. No measured shift was compared for Mo.", "limits": "There is no silicon channel, gate metal or fixed charge, and the layer was put at the interface by hand. The potentials have no explicit long-range electrostatics. PET-MAD's energies favour large dipoles more than r²SCAN's do, so it probably exaggerates differences between layers. The slab's free faces can set its gap. The melt's height is fixed by an assumed volume for each oxide, which the added thickness mostly repeats.", "note": "This is one small glass. Its step scatters from glass to glass by 0.6 to 1.2 V, depending on the layer, so only the mean of many is a prediction. A state's shares are as the DFT code divides it among the atoms, and another division would give other shares.", "zero_of_the_shifts": "The blank only adds HfO₂ to HfO₂, which should shift nothing, yet its vacuum step lies 0.26 ± 0.05 V from that of the stack with no layer, for an unknown cause. So the zero of these shifts is unsure by about that much, and those from the blank were mostly more negative than the measured ones.", "threshold_shift_of_all_cells_V": {"mean": -0.326, "standard_error": 0.084, "cells": 125, "mean_from_the_stack_with_no_layer": -0.053}, "r2SCAN": {"vacuum_step_hafnia_less_silica_eV": -0.243, "slab_gap_eV": 1.195, "highest_filled_state_shares": {"O": 0.96, "Si": 0.0, "Hf": 0.04, "La": 0.0, "Mo": 0.0}, "lowest_empty_state_shares": {"O": 0.39, "Si": 0.01, "Hf": 0.0, "La": 0.0, "Mo": 0.59}, "threshold_shift_V": -0.773, "largest_force_left_eV_per_angstrom": 0.052, "dopants": {"La": {"effective_coordination_number": 4.61, "oxygen_bond_angstrom": 2.381, "share_of_its_oxygens_on_Si": 0.3, "share_of_its_oxygens_on_Hf": 0.4}, "Mo": {"effective_coordination_number": 3.86, "oxygen_bond_angstrom": 1.774, "share_of_its_oxygens_on_Si": 0.26, "share_of_its_oxygens_on_Hf": 0.22}}, "Si_O_Si_bridges": 43, "oxygens_on_one_Si": 10, "O_O_bonds": 0}, "structure_from_the_learned_potentials": {"cell_angstrom": [10.5, 10.5, 31.0], "elements": "O Si O O O Si Si Si Si O O Si O O O O Si O O O O O O Si O Si O O O O O Si O O O O Si O O Si O O Si O Si Si O O O Si Si Si Si O Si Si O Si O O O Si Si O O O O O O O O O O Hf O O O Hf Hf Hf O O O Hf O O O O Hf Hf Hf Hf O Hf Hf O O O O O Hf Hf O O O Hf Hf Hf O O O O O O O Hf O O O O O O O Hf O O Hf Hf Hf O O Hf O O O O Hf O O O O O O Hf La Mo O O O Mo Mo O O O O O O O O O O O O O Mo O La O Mo O O Mo O", "tags": "10011101111111000001100011010111011110101011100001010001110100000111000122221112212121111111212211222121222122221112111221121212211122112211221211111111111111111111111111111", "positions_angstrom": [[2.401, 1.017, 15.329], [4.524, 10.298, 6.122], [1.972, 4.996, 6.668], [3.411, 2.516, 10.536], [5.585, 9.826, 12.519], [3.746, 0.795, 14.424], [3.104, 3.962, 7.238], [9.269, 6.096, 12.223], [5.684, 1.186, 16.624], [0.784, 8.228, 10.689], [8.017, 5.818, 13.238], [0.478, 8.559, 12.237], [3.694, 0.026, 10.342], [7.65, 2.917, 10.575], [4.598, 0.019, 7.76], [3.506, 0.895, 5.458], [0.924, 6.164, 7.133], [7.426, 4.479, 6.515], [9.435, 8.549, 8.832], [9.883, 4.593, 12.113], [3.862, 9.617, 14.567], [1.912, 10.171, 7.063], [0.801, 6.593, 8.702], [9.848, 1.529, 6.466], [5.643, 1.692, 11.532], [7.014, 4.649, 13.894], [3.828, 8.836, 5.898], [8.164, 1.028, 12.313], [4.62, 3.964, 6.571], [1.65, 3.875, 12.996], [3.954, 4.976, 11.181], [10.287, 7.436, 9.673], [3.237, 8.404, 8.416], [3.473, 1.126, 12.854], [2.458, 3.522, 15.501], [1.439, 4.131, 10.49], [4.085, 1.291, 11.342], [7.57, 10.186, 7.715], [7.24, 3.218, 13.168], [2.565, 8.672, 6.942], [0.037, 2.066, 11.575], [9.697, 3.078, 6.872], [7.124, 2.206, 11.942], [5.534, 5.089, 13.307], [5.327, 5.56, 11.78], [2.15, 1.126, 6.341], [9.974, 0.565, 7.779], [9.91, 5.659, 6.749], [6.497, 2.114, 7.102], [3.045, 4.052, 10.217], [7.138, 0.727, 6.531], [9.551, 0.733, 11.543], [8.919, 4.444, 7.221], [8.658, 4.427, 8.839], [4.135, 9.626, 9.044], [7.316, 4.264, 9.767], [5.523, 8.941, 9.637], [0.576, 3.592, 11.755], [6.092, 4.233, 8.717], [10.328, 10.035, 12.325], [2.488, 2.455, 7.237], [8.942, 10.105, 8.597], [6.124, 3.7, 7.174], [1.508, 7.546, 6.459], [8.492, 1.073, 5.686], [6.668, 5.312, 10.861], [9.043, 0.278, 10.071], [9.289, 6.531, 10.613], [3.309, 4.565, 8.703], [6.03, 0.002, 5.586], [0.724, 1.404, 5.609], [7.738, 8.486, 11.548], [3.576, 2.732, 23.724], [5.326, 3.848, 24.005], [0.079, 5.258, 23.523], [5.32, 5.219, 25.474], [3.466, 7.949, 16.717], [7.11, 0.744, 21.544], [6.996, 5.131, 21.186], [7.079, 1.265, 25.114], [7.077, 0.009, 23.532], [0.341, 4.128, 20.162], [1.825, 10.469, 25.486], [5.129, 2.809, 19.832], [7.074, 7.982, 23.715], [10.28, 2.862, 15.624], [7.096, 2.536, 20.463], [8.412, 6.722, 21.653], [1.696, 8.04, 20.315], [3.511, 5.339, 21.352], [0.072, 0.166, 21.352], [1.845, 2.756, 20.164], [3.564, 5.259, 23.523], [10.165, 5.645, 21.365], [8.83, 3.847, 24.008], [8.823, 5.222, 25.475], [1.847, 1.234, 21.556], [5.218, 4.096, 21.768], [8.832, 10.47, 25.484], [5.327, 10.47, 25.488], [5.324, 9.1, 24.015], [7.074, 8.24, 21.147], [3.573, 0.008, 23.531], [1.78, 9.232, 21.937], [0.079, 2.732, 23.726], [3.57, 6.51, 25.108], [1.827, 3.85, 24.011], [9.114, 2.997, 20.075], [0.078, 0.01, 23.527], [0.072, 7.984, 23.718], [5.33, 2.412, 25.534], [1.819, 7.662, 25.538], [9.011, 1.466, 21.601], [2.153, 5.581, 16.931], [5.484, 9.38, 21.894], [3.578, 1.263, 25.114], [8.594, 5.113, 19.753], [3.179, 6.648, 19.432], [6.163, 4.552, 19.272], [1.829, 2.412, 25.542], [5.324, 7.66, 25.536], [0.002, 6.859, 19.598], [4.957, 5.542, 17.192], [7.071, 6.513, 25.104], [3.478, 4.043, 19.76], [7.069, 5.258, 23.519], [3.608, 0.104, 21.356], [8.824, 9.1, 24.011], [0.078, 1.261, 25.115], [7.195, 0.674, 16.52], [5.66, 2.534, 17.639], [7.092, 4.116, 17.491], [7.08, 2.733, 23.721], [8.82, 7.662, 25.535], [8.71, 9.372, 21.92], [8.821, 4.102, 21.938], [1.822, 9.1, 24.012], [3.572, 7.983, 23.724], [2.179, 3.902, 21.896], [0.407, 9.482, 19.733], [1.823, 5.22, 25.485], [8.828, 2.413, 25.541], [7.256, 10.09, 19.939], [0.072, 6.514, 25.108], [8.712, 0.178, 18.027], [6.06, 8.654, 11.403], [0.078, 1.575, 19.702], [7.451, 7.528, 19.22], [5.088, 7.166, 11.882], [1.857, 4.865, 14.561], [2.621, 8.285, 14.728], [5.025, 1.498, 15.107], [10.157, 7.307, 12.892], [3.467, 1.422, 19.59], [1.673, 6.463, 21.571], [3.294, 9.24, 19.863], [9.406, 8.294, 17.559], [0.312, 5.356, 14.958], [8.46, 2.802, 18.135], [4.698, 0.111, 17.277], [2.9, 6.444, 14.404], [0.375, 0.548, 16.937], [1.68, 2.68, 17.89], [5.149, 1.414, 21.43], [3.51, 6.37, 17.628], [8.496, 5.735, 17.25], [2.694, 10.302, 17.923], [1.909, 8.574, 13.041], [1.098, 2.073, 16.328], [7.018, 4.422, 15.472], [5.696, 6.666, 21.252], [8.945, 6.893, 18.495], [1.274, 8.723, 15.626]]}, "structure_after_r2SCAN": {"cell_angstrom": [10.5, 10.5, 31.0], "elements": "O Si O O O Si Si Si Si O O Si O O O O Si O O O O O O Si O Si O O O O O Si O O O O Si O O Si O O Si O Si Si O O O Si Si Si Si O Si Si O Si O O O Si Si O O O O O O O O O O Hf O O O Hf Hf Hf O O O Hf O O O O Hf Hf Hf Hf O Hf Hf O O O O O Hf Hf O O O Hf Hf Hf O O O O O O O Hf O O O O O O O Hf O O Hf Hf Hf O O Hf O O O O Hf O O O O O O Hf La Mo O O O Mo Mo O O O O O O O O O O O O O Mo O La O Mo O O Mo O", "tags": "10011101111111000001100011010111011110101011100001010001110100000111000122221112212121111111212211222121222122221112111221121212211122112211221211111111111111111111111111111", "positions_angstrom": [[2.314, 0.912, 15.121], [4.524, 10.298, 6.122], [1.972, 4.996, 6.668], [3.427, 2.512, 10.443], [5.634, 9.826, 12.47], [3.691, 0.738, 14.28], [3.104, 3.962, 7.238], [9.262, 6.076, 12.21], [5.607, 1.062, 16.386], [0.76, 8.235, 10.662], [8.012, 5.785, 13.216], [0.452, 8.553, 12.209], [3.654, 0.018, 10.303], [7.635, 2.866, 10.518], [4.598, 0.019, 7.76], [3.506, 0.895, 5.458], [0.924, 6.164, 7.133], [7.426, 4.479, 6.515], [9.435, 8.549, 8.832], [9.888, 4.582, 12.08], [3.887, 9.56, 14.395], [1.912, 10.171, 7.063], [0.801, 6.593, 8.702], [9.848, 1.529, 6.466], [5.626, 1.657, 11.476], [7.016, 4.598, 13.864], [3.828, 8.836, 5.898], [8.141, 0.992, 12.284], [4.62, 3.964, 6.571], [1.684, 3.844, 12.924], [3.947, 4.962, 11.176], [10.272, 7.426, 9.664], [3.237, 8.404, 8.416], [3.396, 1.088, 12.726], [2.405, 3.413, 15.397], [1.426, 4.105, 10.445], [4.067, 1.292, 11.266], [7.57, 10.186, 7.715], [7.239, 3.201, 13.082], [2.565, 8.672, 6.942], [0.026, 2.054, 11.556], [9.697, 3.078, 6.872], [7.107, 2.165, 11.892], [5.534, 5.046, 13.289], [5.324, 5.536, 11.776], [2.15, 1.126, 6.341], [9.974, 0.565, 7.779], [9.91, 5.659, 6.749], [6.497, 2.114, 7.102], [3.034, 4.05, 10.205], [7.138, 0.727, 6.531], [9.544, 0.725, 11.538], [8.919, 4.444, 7.221], [8.658, 4.427, 8.839], [4.135, 9.626, 9.044], [7.316, 4.244, 9.763], [5.528, 8.951, 9.626], [0.578, 3.577, 11.728], [6.092, 4.233, 8.717], [10.315, 10.029, 12.326], [2.488, 2.455, 7.237], [8.942, 10.105, 8.597], [6.124, 3.7, 7.174], [1.508, 7.546, 6.459], [8.492, 1.073, 5.686], [6.669, 5.285, 10.858], [9.043, 0.269, 10.065], [9.283, 6.511, 10.595], [3.309, 4.565, 8.703], [6.03, 0.002, 5.586], [0.724, 1.404, 5.609], [7.762, 8.452, 11.488], [3.483, 2.507, 23.383], [5.234, 3.624, 23.664], [-0.013, 5.034, 23.182], [5.227, 4.995, 25.133], [3.562, 7.869, 16.492], [6.967, 0.542, 21.229], [6.896, 4.872, 20.832], [6.986, 1.041, 24.774], [6.984, -0.216, 23.192], [0.186, 3.899, 19.834], [1.732, 10.245, 25.146], [5.001, 2.604, 19.492], [6.981, 7.758, 23.375], [10.204, 2.805, 15.249], [6.972, 2.386, 20.189], [8.374, 6.455, 21.164], [1.615, 7.826, 19.994], [3.42, 5.108, 21.034], [-0.048, -0.082, 21.032], [1.715, 2.534, 19.883], [3.472, 5.035, 23.183], [10.142, 5.402, 21.081], [8.737, 3.623, 23.667], [8.73, 4.998, 25.134], [1.739, 1.001, 21.255], [5.095, 3.898, 21.463], [8.739, 10.245, 25.144], [5.234, 10.246, 25.147], [5.231, 8.876, 23.674], [7.023, 8.019, 20.732], [3.48, -0.217, 23.19], [1.68, 9.003, 21.597], [-0.014, 2.508, 23.385], [3.477, 6.286, 24.768], [1.734, 3.625, 23.671], [9.013, 2.714, 19.776], [-0.015, -0.214, 23.186], [-0.02, 7.76, 23.378], [5.237, 2.188, 25.194], [1.726, 7.438, 25.198], [8.891, 1.224, 21.292], [2.136, 5.567, 16.613], [5.42, 9.18, 21.531], [3.485, 1.038, 24.774], [8.299, 4.735, 19.197], [3.173, 6.449, 19.158], [5.908, 4.38, 18.998], [1.736, 2.188, 25.201], [5.232, 7.436, 25.196], [-0.04, 6.559, 19.247], [4.927, 5.418, 16.866], [6.979, 6.288, 24.763], [3.324, 3.815, 19.456], [6.976, 5.034, 23.178], [3.508, -0.111, 21.026], [8.732, 8.876, 23.67], [-0.014, 1.037, 24.774], [7.053, 0.412, 16.215], [5.661, 2.356, 17.434], [7.201, 3.979, 17.435], [6.988, 2.509, 23.38], [8.727, 7.438, 25.195], [8.636, 9.121, 21.568], [8.744, 3.91, 21.574], [1.73, 8.876, 23.671], [3.479, 7.759, 23.384], [2.021, 3.712, 21.574], [0.296, 9.214, 19.402], [1.73, 4.996, 25.144], [8.735, 2.188, 25.201], [7.154, 9.926, 19.604], [-0.02, 6.29, 24.768], [8.596, -0.122, 17.678], [6.084, 8.626, 11.378], [-0.01, 1.301, 19.406], [7.475, 7.397, 18.765], [5.105, 7.147, 11.876], [1.874, 4.822, 14.514], [2.683, 8.21, 14.591], [4.968, 1.49, 14.89], [10.134, 7.307, 12.863], [3.322, 1.22, 19.281], [1.599, 6.257, 21.256], [3.177, 9.038, 19.518], [9.499, 8.078, 17.128], [0.306, 5.32, 14.78], [8.409, 2.439, 17.842], [4.517, 0.044, 16.967], [2.953, 6.386, 14.208], [0.196, 0.42, 16.55], [1.462, 2.514, 17.632], [5.02, 1.219, 21.104], [3.541, 6.263, 17.365], [8.674, 5.515, 16.865], [2.515, 10.184, 17.637], [1.912, 8.551, 12.946], [0.939, 1.958, 16.035], [7.009, 4.302, 15.415], [5.677, 6.47, 20.87], [8.992, 6.723, 18.086], [1.343, 8.625, 15.516]]}, "run_times": ["melt and quench of 2 cells with the learned potential PET-MAD, 64 runs (173 atoms): 2,351 to 5,609 s each on 4 vCPUs (AMD EPYC, Intel Xeon).", "r²SCAN relaxation, 127 runs (173 atoms): 161 to 933 s each on 16 vCPUs (AMD EPYC, Intel Xeon).", "HSE06 single point, 4 runs (173 atoms): 524 to 1,061 s each on 16 vCPUs (AMD EPYC, Intel Xeon)."]}